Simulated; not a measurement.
{"formula": "Mg4IrBi", "space_group": "C2/c", "property": "Bader charges", "method": {"name": "r²SCAN, with Bader's analysis of the density", "program": "our DFT code", "known_error": "In our tests on over 100 crystals, our DFT code's and VASP's mean charges of an element differed by 0.01 e in the median, and by about 0.3 e at most, in perchlorates, where our DFT code's match a calculation with all the electrons."}, "notes": ["A Bader charge is not an oxidation state: in a salt it's usually smaller, and in an alloy it also counts how the atoms share the space.", "Our own script averages the atoms' charges, and gives any maximum of the density on a bond between two like atoms of a non-metal or metalloid to those atoms.", "Electrons between the atoms, as in an electride, count as an atom's unless the density has a maximum there.", "The values leave out spin–orbit coupling."], "values": {"mean_charges_e": {"Mg": 1.47, "Ir": -3.59, "Bi": -2.3}, "mean_basin_volumes_Å3": {"Mg": 9.1, "Ir": 46.8, "Bi": 63.9}}, "structure": {"cell": {"a": 7.803, "b": 13.196, "c": 5.794, "beta": 99.6}, "sites": [["Mg", "8f", 0.1068, 0.1545, 0.0201], ["Mg", "8f", 0.2309, 0.444, 0.4413], ["Ir", "4e", 0, 0.0008, 0.25], ["Bi", "4e", 0, 0.6504, 0.25]], "relaxed_in": "r²SCAN", "starting_structure": "a calculated one from the Alexandria database"}, "ground_state": {"method": "r²SCAN", "program": "our DFT code", "energy_above_hull_meV_per_atom": 71, "magnetic_order": "none"}, "run_times": {"this_property": ["Our DFT code, r²SCAN single point with Bader charges (12 atoms, 336 k-points): 18 s on 16 vCPUs (AMD EPYC)."]}}